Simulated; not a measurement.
{"film": "amorphous InGaZnO₄", "defect": "one added H", "series": "Added H atoms in amorphous InGaZnO₄, from site to site", "method": "Plane-wave PAW DFT in our DFT code, at the one k-point (¼, ¼, ¼) and at the film's own fixed lattice. r²SCAN found the structures, with the middle of a smooth cutoff at 330 eV in the searches and then at 540 eV. HSE06, DD-PBE0 and HISS are single points at those structures, at 510 eV. DD-PBE0 has 1/ε∞ = 0.276 of exact exchange, by the film's calculated ε∞, and HISS is a double range-separated hybrid. An even number of electrons was relaxed without spin, and then tested for a lower magnetic state in r²SCAN, but in the hybrids only at saddles with a narrow gap. \"HSE06, relaxed\" is no single point, but has each structure converged again in HSE06. At each charge DFT relaxed starting structures about the site, and for a full shell that stayed there a learned potential proposed more. The lowest form at the site was taken, which needn't be the lowest in the cell. Where hops were searched, it then settled, step by step, into any lower minimum that it reaches with its electrons kept, either over less than 0.2 eV or, if that minimum is no hop away, by a way no higher than its lowest hop. Values are for the settled form unless they say otherwise. H was searched throughout one sphere, of radius 3.5 Å about an O, so its forms lie at different places. At +1 it's a hydroxyl. At −1 it was searched as H⁻ on metal, and separately as a hydroxyl beside two electrons that metals trap within 4.2 Å of the H, and a level takes the lower of those in each method unless it says otherwise. That second search mostly began by drawing two metals together as the O between them made way. It had no learned potential, hops or settling, so how fast its form arises is unknown, and charge 0 wasn't started from it. A hop moves an O or H by over 1.5 Å to another site, or changes what an H is bonded to. It keeps any trapped electrons at every minimum and saddle on its way, and in r²SCAN has a barrier back of at least 0.15 eV. Its barrier is r²SCAN's highest saddle over the start, with no zero-point energy or correction for images. Where it has several, those within 0.1 eV of that one were tested too, and some lower ones, as where its prefactor is large. Its rate adds the waiting time over any of them that lengthens the wait by a quarter or more in some method. An untested one may still be the slowest. A rate is along that one way, and counts no time in any minimum but the start. A hop's end may fall further. A single hop may be undone, so these aren't the activation energies of diffusion. Climbing-image nudged elastic bands (NEBs) ran towards the likeliest neighbouring minima. A saddle was sought at each hump, and any that converged was relaxed down both sides, until saddles, or NEBs with no hump, joined the two ends, or a few rounds had run. The lowest hops found are given, with each sort of end in turn. Rates are from harmonic transition-state theory with quantum modes and no thermal expansion, times Skodje and Truhlar's tunnelling factor for a parabolic barrier. A prefactor is one saddle's rate divided by exp(−barrier/kT), so it includes the zero-point energy, which the barrier leaves out. Every method's rate has r²SCAN's prefactor, in which any other mode within 15 cm⁻¹ of zero counts as 15. The modes are the whole cell's, at the lower cutoff. Structures and charges are r²SCAN's. In, Ga and Zn count as bonded to O within 2.65, 2.35 and 2.5 Å, and to H within 2.45, 2.2 and 2.25. A bond to O is broken or made if it passes that by 0.15 Å on both sides. Coordinates are in Å from the O, the vacant site, the H or the middle of two H.", "film's_making": "The film is modelled by 8 cubic, periodic and stoichiometric cells of 168 atoms, with no surface and no hydrogen of their own. A learned potential cooled each from a melt, at 10 K/ps from 1,900 to 700 K, at no pressure. r²SCAN relaxed the cells to zero pressure, though a cube keeps a shear stress of about 1 GPa, and aged them: it put a vacancy (neutral, and +2) or a proton at each O, or a hydride beside each metal atom, relaxed, undid that and relaxed again, and kept any form that was over 0.04 eV lower with no O–O or metal–metal bond. A wider search can still find lower ones. A sputtered or ALD film isn't made so, and its structure may differ.", "known_errors": "At 34 sites r²SCAN's search was repeated with twice the effort and another seed. Of their 50 lowest barriers, 37 stayed within 0.05 eV. The rest moved by a median of 24%, and three several-fold, mostly as the defect began in another form. At the full cutoff and with opposite finite differences, 12 hops' r²SCAN prefactors moved by 0.08 of a decade (root mean square; 20%), but the harmonic approximation itself wasn't tested. Converged again in cells eight times as large, in r²SCAN at the lower cutoff, 61 barriers moved by 0.10 eV (root mean square; 12% of their mean), and most where the defect rearranges the film widely. Nine more had saddles whose filled level lay over r²SCAN's conduction edge or within 0.3 eV of it, and at least four of those ionised. Even with their electrons kept at the defect, the nine fell by 25% on average (17% in HSE06 at those structures), and two by over 75%. At the same structures, 31 r²SCAN barriers differed in VASP by 0.05 eV (root mean square; 6%). Against the RPA at the same structures, 36 barriers of defects with H were on average 12% lower in r²SCAN, and 7 to 8% in HSE06 and DD-PBE0, while HISS's scattered by 12%. For 24 of bare vacancies, the root mean square difference was 5% in HSE06 and DD-PBE0, 10% in r²SCAN and 14% in HISS. ", "lab_check": "We found no measurement of single hops in a film, or of H⁻'s, so only H⁺'s long-range diffusion was tested. For H⁺ in crystalline In₂O₃, HSE06's diffusivity at 450 °C was 6 times the measured one, within our bar of 30 times, but its activation energy was 44% (0.21 eV) too high, which misses our bar of 25%. In amorphous InGaZnO₄, HSE06's diffusivity (a geometric mean of eight cells) was off from four measured ones by a factor of 12 (from the logarithms' root mean square), within the bar of 30, being about 12 times too low at 100 °C and 19 times too high at 400. Its activation energy was 54% (0.44 eV) over the slope through those four, which misses the bar of 25%, and the other methods' were 46 to 68% over. The search was widened after the first comparison, in which HSE06 had a factor of 14 and 61%. The four are from one study, by way of a later paper's figure, of films rich in H whose ratio we took to be 1:1:1, and don't lie on one line: deuterium's slope up to 200 °C is 0.89 eV, and H's from 300 °C is 1.29. In crystalline ZnO, where we set no bar as measured slopes disagree, HSE06's diffusivity at 300 °C was about 85 times two measured ones, which traps may lower. Models of films' anneals and transistors' drift that were built on like calculations have missed their tests against measurements.", "cell": {"atoms": "In24 Ga24 Zn24 O96", "side_Å": 12.85, "film's_density_g/cm³": 5.84}, "site": "cell 7, site 124, an O that was chosen at random, apart from its cell's others", "charges": [{"charge": "+1", "start": {"hydrogen_is": "a hydroxyl", "hydrogen": [{"nearest_O_Å": 1.007, "next_O_Å": 1.57, "between_those_O_Å": 2.58, "nearest_O's_metals": "Zn at 1.99 Å (4 O), Zn at 2.04 Å (6 O), In at 2.15 Å (6 O)", "Bader_charge_e": 0.62}]}, "search": "14 relaxations at neighbouring places, 21 NEBs and 29 saddles", "hops": [{"hop": "the proton moves to another O", "saddles_on_the_way": 2, "H_moves_Å": [2.61], "film's_change": {"furthest_move": "O by 1.11 Å", "move_over_0.5_Å": "1 O and 2 Zn", "bonds_broken": "1 In–O and 2 Zn–O", "bonds_made": "2 Zn–O"}, "saddle": {"its_unstable_mode_moves_most": "Zn", "hydrogen": [{"nearest_O_Å": 1.051, "next_O_Å": 1.44, "between_those_O_Å": 2.42, "nearest_O's_metals": "Zn at 1.91 Å (4 O), In at 2.10 Å (6 O), Zn at 2.28 Å (5 O)", "Bader_charge_e": 0.63}], "atoms_within_3.5_Å_of_the_moving_H_xyz": "H 0.00 0.00 0.00; O -0.37 -0.12 -0.98; O 0.22 -0.44 1.35; Zn -1.60 -1.33 -0.16; In 1.41 -0.33 -2.06; O 2.14 -1.62 -0.54; Zn 2.05 -1.17 1.47; O 2.37 1.34 -1.06; Ga -0.14 0.38 2.90; Zn -1.66 1.07 -2.43; Zn -0.18 2.90 1.18; O -1.92 2.64 0.18; O 0.28 1.58 -2.85; O -2.94 -0.12 -1.53; O 1.83 2.55 1.41; O -3.07 -1.16 1.07; Ga 1.35 2.68 -1.80", "imaginary_wavenumber_cm⁻¹": 69}, "end": {"hydrogen_is": "a hydroxyl", "hydrogen": [{"nearest_O_Å": 1.003, "next_O_Å": 1.61, "between_those_O_Å": 2.59, "nearest_O's_metals": "Ga at 1.83 Å (4 O), Zn at 2.01 Å (4 O)", "Bader_charge_e": 0.64}]}, "end_over_the_start_eV": {"r²SCAN": 0.57, "HSE06": 0.53, "DD-PBE0": 0.52, "HISS": 0.47, "HSE06, relaxed": 0.54}, "barrier_eV": {"r²SCAN": 0.73, "HSE06": 0.71, "DD-PBE0": 0.71, "HISS": 0.72, "HSE06, relaxed": 0.73}, "barrier's_range_across_methods": {"eV": 0.02, "percent_of_their_mean": 3}, "zero-point_change_eV": -0.04, "rates": {"100 °C": {"prefactor_THz": 15.0, "log10_of_the_rate_per_second": {"r²SCAN": 3.3, "HSE06": 3.6, "DD-PBE0": 3.5, "HISS": 3.4, "HSE06, relaxed": 3.4}, "range_in_decades": 0.3, "H's_rate_over_D's": 1.3}, "250 °C": {"prefactor_THz": 12.0, "log10_of_the_rate_per_second": {"r²SCAN": 6.0, "HSE06": 6.2, "DD-PBE0": 6.2, "HISS": 6.1, "HSE06, relaxed": 6.1}, "range_in_decades": 0.2, "H's_rate_over_D's": 1.2}, "400 °C": {"prefactor_THz": 10.0, "log10_of_the_rate_per_second": {"r²SCAN": 7.5, "HSE06": 7.7, "DD-PBE0": 7.7, "HISS": 7.6, "HSE06, relaxed": 7.6}, "range_in_decades": 0.2, "H's_rate_over_D's": 1.2}}}, {"hop": "the proton moves to another O", "saddles_on_the_way": 1, "H_moves_Å": [2.28], "film's_change": {"furthest_move": "Zn by 0.60 Å", "move_over_0.5_Å": "1 Zn", "bonds_broken": "1 In–O and 1 Zn–O"}, "saddle": {"its_unstable_mode_moves_most": "H", "hydrogen": [{"nearest_O_Å": 1.113, "next_O_Å": 1.31, "between_those_O_Å": 2.37, "nearest_O's_metals": "Zn at 2.02 Å (4 O), Zn at 2.03 Å (5 O), In at 2.09 Å (5 O)", "Bader_charge_e": 0.61}], "atoms_within_3.5_Å_of_the_moving_H_xyz": "H 0.00 0.00 0.00; O -0.06 0.00 1.11; O 0.31 -0.48 -1.18; Zn -0.36 -1.91 0.45; In 1.83 0.87 1.11; Ga -1.23 -0.08 -2.08; O 0.44 2.63 0.16; Zn -1.58 2.33 0.24; O -2.35 -1.23 -1.16; Zn 2.09 -0.61 -1.99; O -1.54 1.78 -1.79; Zn -1.03 -0.07 2.88; O -2.61 1.15 1.33; O 3.06 0.76 -0.57; O 1.45 -2.83 0.90; Zn -3.38 -0.23 0.16; O -1.37 -2.08 2.35", "imaginary_wavenumber_cm⁻¹": 437}, "end": {"hydrogen_is": "a hydroxyl", "hydrogen": [{"nearest_O_Å": 0.998, "next_O_Å": 1.56, "between_those_O_Å": 2.54, "nearest_O's_metals": "Ga at 1.85 Å (4 O), Zn at 1.98 Å (5 O)", "Bader_charge_e": 0.61}]}, "end_over_the_start_eV": {"r²SCAN": 0.55, "HSE06": 0.5, "DD-PBE0": 0.5, "HISS": 0.52, "HSE06, relaxed": 0.49}, "barrier_eV": {"r²SCAN": 0.79, "HSE06": 0.75, "DD-PBE0": 0.77, "HISS": 0.83, "HSE06, relaxed": 0.74}, "barrier's_range_across_methods": {"eV": 0.08, "percent_of_their_mean": 11}, "zero-point_change_eV": -0.11, "rates": {"100 °C": {"prefactor_THz": 1000.0, "log10_of_the_rate_per_second": {"r²SCAN": 4.3, "HSE06": 4.8, "DD-PBE0": 4.7, "HISS": 3.8, "HSE06, relaxed": 5.0}, "range_in_decades": 1.1, "H's_rate_over_D's": 2.5}, "250 °C": {"prefactor_THz": 470.0, "log10_of_the_rate_per_second": {"r²SCAN": 7.1, "HSE06": 7.4, "DD-PBE0": 7.3, "HISS": 6.7, "HSE06, relaxed": 7.5}, "range_in_decades": 0.8, "H's_rate_over_D's": 2.0}, "400 °C": {"prefactor_THz": 320.0, "log10_of_the_rate_per_second": {"r²SCAN": 8.6, "HSE06": 8.9, "DD-PBE0": 8.8, "HISS": 8.3, "HSE06, relaxed": 8.9}, "range_in_decades": 0.6, "H's_rate_over_D's": 1.7}}}, {"hop": "the proton moves to another O", "saddles_on_the_way": 3, "at_the_highest": "H turns on its O", "H_moves_Å": [2.94], "film's_change": {"furthest_move": "O by 0.44 Å", "bonds_made": "1 Zn–O"}, "saddle": {"its_unstable_mode_moves_most": "H", "hydrogen": [{"nearest_O_Å": 0.99, "next_O_Å": 1.78, "between_those_O_Å": 2.65, "nearest_O's_metals": "Zn at 2.02 Å (4 O), In at 2.11 Å (6 O), Zn at 2.29 Å (6 O)", "Bader_charge_e": 0.59}], "atoms_within_3.5_Å_of_the_moving_H_xyz": "H 0.00 0.00 0.00; O -0.52 -0.17 -0.82; O -0.10 0.13 1.77; Zn -1.59 -0.75 0.79; O 2.03 -0.80 -0.10; In 1.27 0.44 -1.76; Zn 1.88 -0.37 1.91; Zn -0.74 -2.08 -2.06; O 2.11 2.09 -0.65; Ga 1.69 -2.57 0.04; O -1.82 -2.53 -0.11; O 0.03 2.28 -2.37; O -3.15 0.84 -1.17; Ga -0.39 1.12 3.28; O 0.08 -0.78 -3.41", "imaginary_wavenumber_cm⁻¹": 221}, "end": {"hydrogen_is": "a hydroxyl", "hydrogen": [{"nearest_O_Å": 0.999, "next_O_Å": 1.63, "between_those_O_Å": 2.59, "nearest_O's_metals": "Ga at 1.83 Å (4 O), Zn at 2.06 Å (5 O)", "Bader_charge_e": 0.61}]}, "end_over_the_start_eV": {"r²SCAN": 0.53, "HSE06": 0.49, "DD-PBE0": 0.48, "HISS": 0.48, "HSE06, relaxed": 0.49}, "barrier_eV": {"r²SCAN": 0.9, "HSE06": 0.87, "DD-PBE0": 0.87, "HISS": 0.88, "HSE06, relaxed": 0.88}, "barrier's_range_across_methods": {"eV": 0.02, "percent_of_their_mean": 3}, "zero-point_change_eV": -0.02, "rates": {"100 °C": {"prefactor_THz": 17.0, "log10_of_the_rate_per_second": {"r²SCAN": 1.1, "HSE06": 1.4, "DD-PBE0": 1.4, "HISS": 1.3, "HSE06, relaxed": 1.3}, "range_in_decades": 0.3, "H's_rate_over_D's": 1.0}, "250 °C": {"prefactor_THz": 18.0, "log10_of_the_rate_per_second": {"r²SCAN": 4.6, "HSE06": 4.8, "DD-PBE0": 4.9, "HISS": 4.8, "HSE06, relaxed": 4.7}, "range_in_decades": 0.2, "H's_rate_over_D's": 1.0}, "400 °C": {"prefactor_THz": 19.0, "log10_of_the_rate_per_second": {"r²SCAN": 6.6, "HSE06": 6.7, "DD-PBE0": 6.8, "HISS": 6.7, "HSE06, relaxed": 6.7}, "range_in_decades": 0.2, "H's_rate_over_D's": 1.0}}}]}, {"charge": "−1", "start": {"hydrogen_is": "H on metal", "hydrogen": [{"nearest_O_Å": 2.681, "its_metals": "In at 1.89 Å (5 O), In at 1.90 Å (5 O)", "Bader_charge_e": -0.47}]}, "search": "41 relaxations at neighbouring places, 14 NEBs and 21 saddles", "ionising": "It can give electrons to the conduction band, as it becomes a hydroxyl. In r²SCAN the lowest such way found has its top 1.36 eV over the start. That is only an upper bound, and has no rate, since the band lies well over its true edge at this k-point.", "hops": [{"hop": "H moves among the metals", "saddles_on_the_way": 1, "H_moves_Å": [3.68], "film's_change": {"furthest_move": "O by 0.89 Å", "move_over_0.5_Å": "4 O and 1 Zn", "bonds_broken": "2 Zn–O", "bonds_made": "1 In–O and 1 Zn–O"}, "saddle": {"its_unstable_mode_moves_most": "H", "hydrogen": [{"nearest_O_Å": 2.302, "its_metals": "Zn at 1.82 Å (4 O), In at 2.00 Å (5 O), Zn at 2.08 Å (4 O)", "Bader_charge_e": -0.46}], "atoms_within_3.5_Å_of_the_moving_H_xyz": "H 0.00 0.00 0.00; Zn 0.31 -1.54 -0.93; In -0.06 1.66 -1.10; Zn -1.40 -0.46 1.46; O -1.69 1.38 0.73; O 1.36 -1.76 0.72; O 0.39 -0.04 -2.35; O 0.10 0.68 2.49; In 1.99 -0.01 1.86; Ga -0.51 2.37 1.89; O 0.37 3.07 0.41; O -0.83 -1.86 2.75; O -3.04 -1.35 1.03", "imaginary_wavenumber_cm⁻¹": 293}, "end": {"hydrogen_is": "H on metal", "hydrogen": [{"nearest_O_Å": 2.539, "its_metals": "Zn at 1.63 Å (3 O), Zn at 1.66 Å (4 O)", "Bader_charge_e": -0.44}]}, "end_over_the_start_eV": {"r²SCAN": 0.64, "HSE06": 0.71, "DD-PBE0": 0.72, "HISS": 0.76, "HSE06, relaxed": 0.68}, "barrier_eV": {"r²SCAN": 1.3, "HSE06": 1.28, "DD-PBE0": 1.28, "HISS": 1.32, "HSE06, relaxed": 1.27}, "barrier's_range_across_methods": {"eV": 0.06, "percent_of_their_mean": 4}, "zero-point_change_eV": -0.04, "rates": {"100 °C": {"prefactor_THz": 110.0, "log10_of_the_rate_per_second": {"r²SCAN": -3.5, "HSE06": -3.2, "DD-PBE0": -3.3, "HISS": -3.8, "HSE06, relaxed": -3.1}, "range_in_decades": 0.8, "H's_rate_over_D's": 1.5}, "250 °C": {"prefactor_THz": 98.0, "log10_of_the_rate_per_second": {"r²SCAN": 1.5, "HSE06": 1.7, "DD-PBE0": 1.6, "HISS": 1.2, "HSE06, relaxed": 1.8}, "range_in_decades": 0.6, "H's_rate_over_D's": 1.4}, "400 °C": {"prefactor_THz": 93.0, "log10_of_the_rate_per_second": {"r²SCAN": 4.3, "HSE06": 4.4, "DD-PBE0": 4.4, "HISS": 4.1, "HSE06, relaxed": 4.5}, "range_in_decades": 0.4, "H's_rate_over_D's": 1.3}}}, {"hop": "from H on metal to a hydroxyl", "saddles_on_the_way": 2, "H_moves_Å": [1.92], "film's_change": {"furthest_move": "O by 1.24 Å", "move_over_0.5_Å": "6 O", "bonds_broken": "3 In–O and 3 Zn–O", "bonds_made": "1 In–O and 2 Zn–O"}, "saddle": {"its_unstable_mode_moves_most": "H", "hydrogen": [{"nearest_O_Å": 1.396, "next_O_Å": 2.58, "between_those_O_Å": 3.15, "nearest_O's_metals": "Zn at 1.86 Å (4 O), Ga at 2.05 Å (6 O), Zn at 2.05 Å (5 O), In at 2.63 Å (5 O)", "its_metals": "In at 1.95 Å (5 O), In at 2.10 Å (5 O)", "Bader_charge_e": -0.06}], "atoms_within_3.5_Å_of_the_moving_H_xyz": "H 0.00 0.00 0.00; O -0.48 -1.26 0.35; In 1.22 0.40 1.47; In -0.51 1.70 -1.13; Zn -0.59 -1.72 -1.45; Zn -2.09 -0.53 1.41; O -0.32 -0.09 -2.56; O -2.24 1.26 0.55; O -0.63 0.76 2.50; O 2.92 -0.31 0.31; O 1.27 -1.59 2.32; O 1.47 -2.14 -1.90; Ga -1.24 2.40 1.77; Ga -0.13 -2.76 1.70; O 2.17 0.94 -2.42; O -0.61 3.34 0.26", "imaginary_wavenumber_cm⁻¹": 1334}, "end": {"hydrogen_is": "a hydroxyl", "hydrogen": [{"nearest_O_Å": 0.979, "next_O_Å": 2.61, "between_those_O_Å": 3.09, "nearest_O's_metals": "Zn at 1.89 Å (4 O), Ga at 2.14 Å (6 O), Zn at 2.15 Å (5 O)", "Bader_charge_e": 0.47}], "trapped_electrons": {"of_the_highest_filled_level": "In with 4 O has 16% (and gains 0.61 e), In with 5 O has 14% (and gains 0.42 e)", "closest_of_those_metals": "In–In at 3.19 Å, against 3.65 in the perfect film"}}, "end_over_the_start_eV": {"r²SCAN": 0.8, "HSE06": 0.72, "DD-PBE0": 0.75, "HISS": 0.87}, "barrier_eV": {"r²SCAN": 1.55, "HSE06": 1.53, "DD-PBE0": 1.57, "HISS": 1.68, "HSE06, relaxed": 1.46}, "barrier's_range_across_methods": {"eV": 0.22, "percent_of_their_mean": 14}, "zero-point_change_eV": -0.05, "rates": {"100 °C": {"prefactor_THz": 4400.0, "log10_of_the_rate_per_second": {"HSE06": -5.1, "DD-PBE0": -5.5, "HISS": -7.1, "HSE06, relaxed": -4.1}, "range_in_decades": 2.9, "H's_rate_over_D's": 4.2}, "250 °C": {"prefactor_THz": 1600.0, "log10_of_the_rate_per_second": {"HSE06": 0.4, "DD-PBE0": 0.1, "HISS": -1.0, "HSE06, relaxed": 1.1}, "range_in_decades": 2.1, "H's_rate_over_D's": 2.2}, "400 °C": {"prefactor_THz": 1100.0, "log10_of_the_rate_per_second": {"HSE06": 3.6, "DD-PBE0": 3.3, "HISS": 2.5, "HSE06, relaxed": 4.1}, "range_in_decades": 1.6, "H's_rate_over_D's": 1.8}}, "notes": ["At the saddle, in r²SCAN, the highest filled level lies over the conduction edge or within 0.3 eV of it, so in a larger cell the band may take its electrons.", "At the end, in r²SCAN, the highest filled level lies over the conduction edge or within 0.3 eV of it, so in a larger cell the band may take its electrons.", "At the end, relaxing in HSE06 led to another structure, with a move of 0.7 Å, so that has no value.", "Its prefactor is unusually large, as the modes are much softer at the saddle. The harmonic rate may be too high, or another of its saddles may limit it."]}]}], "note_on_the_runs": "A run of rough relaxations has up to four, with the time of all and the steps of the longest.", "run_times": ["rough r²SCAN relaxations of a search, in our DFT code, 16 runs (169 atoms): 100 to 532 s each on 8 vCPUs (AMD EPYC).", "rough r²SCAN bands, with their saddles and descents, in our DFT code, 35 runs (169 atoms): 230 to 2,248 s each on 8 vCPUs (AMD EPYC).", "r²SCAN saddle search and single point, in our DFT code, 6 runs (169 atoms): 238 to 328 s each on 8 vCPUs (AMD EPYC).", "single points in HSE06, DD-PBE0, HISS, with the search for lower states, in our DFT code, 10 runs (169 atoms): 37 to 101 s each on one H200.", "HSE06 saddle search and single point, in our DFT code, 5 runs (169 atoms): 31 to 76 s each on one H200.", "r²SCAN relaxation and single point, in our DFT code, 5 runs (169 atoms): 182 to 238 s each on 8 vCPUs (AMD EPYC, Intel Xeon).", "HSE06 relaxation and single point, in our DFT code, 5 runs (169 atoms): 21 to 31 s each on one H200.", "the whole cell's rough r²SCAN force constants, by finite differences, in our DFT code, 7 runs (169 atoms): 155 to 198 s each on one H200."]}